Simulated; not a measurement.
{"material": "TaTe₂ on InGaP₂(001)", "family": "metallic compounds on III–V and II–VI semiconductors", "design": {"semiconductor": "InGaP2", "face": "(001)", "contact": "TaTe2"}, "name": "TaTe₂ on InGaP₂(001)", "semiconductor": "InGaP2", "semiconductor_face": "(001)", "contact": "TaTe2", "contact_structure": "relaxed from COD 2310358", "contact_space_group": "C2/m", "spin": "none, so any magnetic order is left out", "terminating_element": null, "segregated_element": null, "method": "Periodic cells of alternating semiconductor and contact, each with two interfaces and its own orientation of the contact, which takes the strain. The learned potential PET-MAD chose each cell's endings and arrangement. Our DFT code then relaxed all but the semiconductor's middle in r²SCAN (PAW, 480 eV). A barrier joins r²SCAN's Fermi level to the bulk's HSE06 band edges through the electrostatic potential in that middle, with spin–orbit coupling in the valence edge. It and the interface energy are means of the cell's two interfaces. The interface energy is against the bulk semiconductor and the strained contact, whose strain energy is the learned potential's, at the chemical potentials given, which are in the middle of any range that is left free, and against the pure element for any added atoms. That with no reservoir has each cell at the potentials that favour it least, of those that the two crystals allow with the difference between the two mixed elements held as given. A relaxation has settled once its forces are under 0.12 eV/Å and the next step promises under 0.03 eV, or once they are under 0.35 eV/Å and two steps have gained under 0.03 eV.", "check_against_measurements": {"summary": "This method failed its comparison with measurements on such contacts. Against 47 published barriers of cleanly laid contacts on III–V crystals, nearly all pure metals and two on an antimony-covered face, it was 0.30 eV off (root mean square), and 0.19 eV too low on average. The difference between two contacts on one crystal was 0.22 eV off, which is worse than the 0.17 eV of predicting none, though the difference between two semiconductors under one metal did beat that. These compounds, the ordered alloys and interface energies are unchecked. So these values are this method's, and aren't known to be a real contact's.", "properties": {}}, "notes": ["with one cell, the barrier is that of the arrangement found, and another search could give a different one", "every interface is clean and at 0 K; the search lets the outer 3 to 4 Å of each crystal mix, which for a reactive metal can take up most or all of the contact, as that may be only 11 Å thick", "the search is short and can miss the lowest arrangement, and the barriers have no image lowering or band bending", "the k-mesh is shifted to leave out the zone's centre, so states at a band's very edge aren't sampled; a negative barrier means that the Fermi level lies in the band, and its size is rough", "VASP supplied the band edges' small steps from the k-mesh to the true extrema, and the spin–orbit shift", "the two mixed elements' chemical potentials differ as the energies of formation of InP and GaP do, or as nearly as the contact allows", "InGaP₂ is an ordered crystal, which stands for the alloy with equal parts"], "caution": "Some of these results are doubtful; see the notes after them.", "electron_barrier_eV": 1.19, "hole_barrier_eV": 0.54, "hse06_band_gap_eV": 1.73, "interface_energy_J_per_m2": 0.59, "interface_energy_with_no_reservoir_J_per_m2": 0.9, "values_are": "means over the cells", "cells_without_a_result": 0, "barrier_standard_error_eV": 0.21, "barrier_standard_error_is": "from the difference between a cell's two interfaces", "chemical_potentials_against_the_elements_eV": {"In": -0.35, "Ga": -0.64, "P": -0.35, "Ta": -0.63, "Te": -0.32}, "cells": [{"contact_face": "(001)", "contact_strains_percent": [6.8, -6.6], "area_angstrom2": 112.1, "formula": "Ga28In35P56Ta20Te46", "electron_barrier_eV": 1.19, "hole_barrier_eV": 0.54, "interface_energy_J_per_m2": 0.59, "rough_electron_barriers_at_the_semiconductors_upper_and_lower_faces_from_the_field_in_its_middle_eV": [0.98, 1.4], "k_mesh": [4, 2, 1], "largest_force_eV_per_angstrom": 0.065, "relaxation_settled": true, "thickest_mixed_layer_angstrom": 0.0, "contact_atoms": 66, "contact_atoms_over_3.6_angstrom_from_the_semiconductors": 51, "structure_from_the_learned_potential": {"lattice_angstrom": [[4.002, 8.004, 0.0], [-12.006, 4.002, 0.0], [2.429, -4.122, 42.52]], "species": ["Te", "Ta", "Ta", "Ta", "Ta", "Te", "Te", "Te", "Te", "Te", "Te", "Te", "Te", "Te", "Te", "Te", "Te", "Te", "In", "In", "In", "In", "In", "In", "In", "P", "P", "P", "P", "P", "P", "P", "Ga", "Ga", "Ga", "Ga", "Ga", "Ga", "Ga", "P", "P", "P", "P", "P", "P", "P", "In", "In", "In", "In", "In", "In", "In", "P", "P", "P", "P", "P", "P", "P", "Ga", "Ga", "Ga", "Ga", "Ga", "Ga", "Ga", "P", "P", "P", "P", "P", "P", "P", "In", "In", "In", "In", "In", "In", "In", "P", "P", "P", "P", "P", "P", "P", "Ga", "Ga", "Ga", "Ga", "Ga", "Ga", "Ga", "P", "P", "P", "P", "P", "P", "P", "In", "In", "In", "In", "In", "In", "In", "P", "P", "P", "P", "P", "P", "P", "Ga", "Ga", "Ga", "Ga", "Ga", "Ga", "Ga", "P", "P", "P", "P", "P", "P", "P", "In", "In", "In", "In", "In", "In", "In", "Te", "Te", "Te", "Te", "Te", "Te", "Te", "Te", "Ta", "Ta", "Ta", "Ta", "Ta", "Ta", "Ta", "Ta", "Te", "Te", "Te", "Te", "Te", "Te", "Te", "Te", "Te", "Te", "Te", "Te", "Te", "Te", "Te", "Te", "Ta", "Ta", "Ta", "Ta", "Te", "Te", "Te", "Te", "Ta", "Ta", "Ta", "Ta", "Te", "Te", "Te", "Te"], "cartesian_positions_angstrom": [[-9.943, 7.412, -15.603], [-7.191, 7.26, -15.654], [-2.972, 1.034, -15.564], [2.994, 6.077, -15.572], [-4.914, 4.04, -15.443], [-7.685, 4.568, -15.367], [-1.723, 9.404, -15.33], [0.238, 6.429, -15.345], [-6.202, 9.836, -15.218], [-4.646, 6.607, -14.626], [-0.48, 0.522, -14.523], [-2.51, 3.49, -14.358], [-7.941, 8.707, -13.181], [-6.106, 3.982, -11.741], [1.597, 3.73, -11.661], [1.279, 8.243, -11.6], [-5.11, 8.295, -11.521], [-2.117, 7.802, -11.477], [-2.057, 2.49, -9.917], [1.917, 6.006, -9.923], [-5.917, 6.032, -9.879], [-5.862, 10.618, -9.898], [-9.991, 5.518, -9.903], [-2.025, 5.406, -9.83], [-5.976, 2.065, -9.744], [-7.979, 10.027, -8.48], [-0.025, 1.98, -8.394], [-7.982, 6.025, -8.38], [-0.03, 5.952, -8.307], [-3.976, 5.972, -8.265], [-3.965, 2.028, -8.251], [-3.999, 10.061, -8.24], [-7.968, 4.058, -6.983], [-8.002, 8.04, -7.107], [-4.02, 4.003, -6.946], [-4.005, 8.011, -7.014], [-0.054, -0.006, -7.09], [0.055, 3.952, -7.032], [-0.006, 7.98, -7.029], [-10.032, 4.013, -5.735], [-9.965, 8.002, -5.718], [-6.004, 4.013, -5.657], [-6.022, 8.009, -5.726], [1.996, 7.991, -5.712], [-1.968, 3.993, -5.701], [-2.002, 8.003, -5.702], [-6.003, 10.005, -4.164], [-10.005, 6.003, -4.164], [-6.003, 2.001, -4.164], [-6.003, 6.003, -4.164], [2.001, 6.003, -4.164], [-2.001, 2.001, -4.164], [-2.001, 6.003, -4.164], [-4.002, 10.005, -2.616], [-8.004, 6.003, -2.616], [-4.002, 2.001, -2.616], [-4.002, 6.003, -2.616], [-8.004, 10.005, -2.616], [0.0, 2.001, -2.616], [0.0, 6.003, -2.616], [-8.004, 4.002, -1.308], [-8.004, 8.004, -1.308], [-4.002, 4.002, -1.308], [-4.002, 8.004, -1.308], [0.0, 0.0, -1.308], [0.0, 4.002, -1.308], [0.0, 8.004, -1.308], [-10.005, 4.002, 0.0], [-10.005, 8.004, 0.0], [-6.003, 4.002, 0.0], [-6.003, 8.004, 0.0], [2.001, 8.004, 0.0], [-2.001, 4.002, 0.0], [-2.001, 8.004, 0.0], [-6.003, 10.005, 1.549], [-10.005, 6.003, 1.549], [-6.003, 2.001, 1.549], [-6.003, 6.003, 1.549], [2.001, 6.003, 1.549], [-2.001, 2.001, 1.549], [-2.001, 6.003, 1.549], [-4.002, 10.005, 3.098], [-8.004, 6.003, 3.098], [-4.002, 2.001, 3.098], [-4.002, 6.003, 3.098], [-8.004, 10.005, 3.098], [0.0, 2.001, 3.098], [0.0, 6.003, 3.098], [-8.004, 4.002, 4.406], [-8.004, 8.004, 4.406], [-4.002, 4.002, 4.406], [-4.002, 8.004, 4.406], [0.0, 0.0, 4.406], [0.0, 4.002, 4.406], [0.0, 8.004, 4.406], [-9.997, 3.994, 5.719], [-10.001, 8.011, 5.703], [-6.005, 4.002, 5.723], [-6.001, 7.986, 5.707], [2.004, 8.009, 5.709], [-2.011, 3.999, 5.719], [-2.004, 7.981, 5.703], [-2.009, 9.981, 7.238], [-6.004, 9.982, 7.252], [1.997, 6.01, 7.254], [-9.971, 6.014, 7.247], [-2.006, 1.998, 7.272], [-2.029, 5.997, 7.277], [-6.004, 6.006, 7.283], [0.03, 2.063, 8.773], [-8.005, 10.007, 8.796], [-0.009, 6.014, 8.805], [-4.032, 1.925, 8.807], [-3.999, 9.933, 8.801], [-8.0, 6.022, 8.847], [-4.017, 5.984, 8.861], [0.009, 0.056, 10.024], [-7.995, 3.941, 10.058], [-3.98, 3.917, 10.088], [0.024, 4.048, 10.125], [-8.006, 8.052, 10.166], [-0.047, 7.957, 10.179], [-3.993, 7.984, 10.202], [-10.004, 4.009, 11.331], [-1.976, 3.923, 11.364], [2.033, 8.065, 11.345], [-6.001, 3.936, 11.388], [-6.003, 8.058, 11.541], [1.987, 4.084, 11.536], [-2.042, 7.814, 11.602], [-9.361, 5.985, 12.8], [-6.566, 5.946, 12.838], [-6.601, 10.143, 12.948], [-1.701, 1.984, 12.999], [2.447, 6.174, 12.957], [-2.169, 9.953, 12.997], [-2.643, 5.666, 13.098], [-4.033, 2.408, 14.933], [-10.823, 5.267, 15.304], [-4.713, 10.373, 15.308], [-0.671, 4.394, 15.411], [-2.676, 7.615, 15.649], [-6.108, 5.202, 15.478], [1.715, 7.07, 15.488], [-8.128, 8.031, 15.448], [-3.367, 4.978, 15.87], [-1.436, 1.746, 15.852], [-7.491, 10.646, 15.887], [-5.466, 7.826, 16.092], [-1.431, 3.947, 18.046], [-11.398, 4.941, 18.04], [-5.422, 10.018, 18.108], [-3.391, 6.966, 18.216], [-4.126, 4.304, 18.432], [-2.147, 1.318, 18.443], [-8.133, 10.334, 18.525], [-6.096, 7.365, 18.658], [1.275, 3.583, 18.822], [-0.676, 6.568, 18.856], [-2.702, 9.614, 18.88], [-8.672, 4.648, 18.706], [-5.472, 9.961, 21.049], [-11.516, 4.968, 21.006], [-1.458, 3.945, 21.035], [-3.478, 6.88, 21.145], [-6.13, 4.148, 21.558], [-8.093, 7.231, 21.645], [1.961, 6.194, 21.671], [-0.06, 9.18, 21.622], [1.212, 3.579, 21.862], [-0.758, 6.54, 21.84], [-2.767, 9.499, 21.839], [-8.854, 4.608, 21.73], [0.29, 2.964, 24.333], [-1.401, 6.135, 24.385], [-3.728, 8.956, 24.306], [-9.467, 4.152, 24.255], [-0.96, 8.953, 24.317], [-6.594, 3.493, 24.284], [-8.946, 6.954, 24.363], [1.414, 5.484, 24.384], [-7.799, 9.493, 24.474], [1.93, 8.315, 24.524], [-3.811, 3.476, 24.361], [-6.119, 6.318, 24.378]]}, "structure_relaxed_in_r2scan": {"lattice_angstrom": [[4.002, 8.004, 0.0], [-12.006, 4.002, 0.0], [1.893, -4.191, 42.827]], "species": ["Te", "Ta", "Ta", "Ta", "Ta", "Te", "Te", "Te", "Te", "Te", "Te", "Te", "Te", "Te", "Te", "Te", "Te", "Te", "In", "In", "In", "In", "In", "In", "In", "P", "P", "P", "P", "P", "P", "P", "Ga", "Ga", "Ga", "Ga", "Ga", "Ga", "Ga", "P", "P", "P", "P", "P", "P", "P", "In", "In", "In", "In", "In", "In", "In", "P", "P", "P", "P", "P", "P", "P", "Ga", "Ga", "Ga", "Ga", "Ga", "Ga", "Ga", "P", "P", "P", "P", "P", "P", "P", "In", "In", "In", "In", "In", "In", "In", "P", "P", "P", "P", "P", "P", "P", "Ga", "Ga", "Ga", "Ga", "Ga", "Ga", "Ga", "P", "P", "P", "P", "P", "P", "P", "In", "In", "In", "In", "In", "In", "In", "P", "P", "P", "P", "P", "P", "P", "Ga", "Ga", "Ga", "Ga", "Ga", "Ga", "Ga", "P", "P", "P", "P", "P", "P", "P", "In", "In", "In", "In", "In", "In", "In", "Te", "Te", "Te", "Te", "Te", "Te", "Te", "Te", "Ta", "Ta", "Ta", "Ta", "Ta", "Ta", "Ta", "Ta", "Te", "Te", "Te", "Te", "Te", "Te", "Te", "Te", "Te", "Te", "Te", "Te", "Te", "Te", "Te", "Te", "Ta", "Ta", "Ta", "Ta", "Te", "Te", "Te", "Te", "Ta", "Ta", "Ta", "Ta", "Te", "Te", "Te", "Te"], "cartesian_positions_angstrom": [[-9.504, 7.528, -15.769], [-6.759, 7.244, -15.972], [-2.749, 1.212, -15.888], [3.245, 6.274, -15.842], [-4.764, 4.259, -15.735], [-7.458, 4.575, -15.628], [-1.434, 9.523, -15.59], [0.54, 6.539, -15.573], [-5.937, 9.804, -15.343], [-4.166, 6.678, -14.862], [-0.191, 0.624, -14.747], [-2.272, 3.548, -14.614], [-7.561, 8.47, -13.362], [-6.058, 4.013, -11.813], [1.781, 3.686, -11.693], [1.337, 8.13, -11.615], [-5.376, 8.407, -11.447], [-1.469, 7.787, -11.59], [-2.061, 2.518, -9.866], [1.95, 5.853, -9.844], [-5.993, 6.014, -9.892], [-5.98, 10.685, -9.848], [-10.01, 5.526, -9.875], [-1.953, 5.41, -9.878], [-5.996, 2.078, -9.83], [-7.995, 10.024, -8.385], [-0.032, 1.973, -8.361], [-8.007, 6.013, -8.348], [-0.023, 5.938, -8.284], [-3.96, 6.013, -8.366], [-4.001, 2.029, -8.285], [-4.015, 10.036, -8.31], [-7.963, 4.028, -7.0], [-7.994, 8.014, -7.061], [-4.015, 4.032, -6.999], [-4.0, 8.011, -7.044], [-0.073, -0.001, -7.04], [0.04, 3.945, -7.002], [-0.016, 7.992, -7.033], [-10.025, 4.004, -5.738], [-9.973, 7.997, -5.707], [-5.992, 4.013, -5.681], [-6.001, 8.004, -5.729], [1.968, 7.998, -5.702], [-1.99, 4.0, -5.709], [-2.011, 8.005, -5.718], [-6.003, 10.005, -4.164], [-10.005, 6.003, -4.164], [-6.003, 2.001, -4.164], [-6.003, 6.003, -4.164], [2.001, 6.003, -4.164], [-2.001, 2.001, -4.164], [-2.001, 6.003, -4.164], [-4.002, 10.005, -2.616], [-8.004, 6.003, -2.616], [-4.002, 2.001, -2.616], [-4.002, 6.003, -2.616], [-8.004, 10.005, -2.616], [0.0, 2.001, -2.616], [0.0, 6.003, -2.616], [-8.004, 4.002, -1.308], [-8.004, 8.004, -1.308], [-4.002, 4.002, -1.308], [-4.002, 8.004, -1.308], [0.0, 0.0, -1.308], [0.0, 4.002, -1.308], [0.0, 8.004, -1.308], [-10.005, 4.002, 0.0], [-10.005, 8.004, 0.0], [-6.003, 4.002, 0.0], [-6.003, 8.004, 0.0], [2.001, 8.004, 0.0], [-2.001, 4.002, 0.0], [-2.001, 8.004, 0.0], [-6.003, 10.005, 1.549], [-10.005, 6.003, 1.549], [-6.003, 2.001, 1.549], [-6.003, 6.003, 1.549], [2.001, 6.003, 1.549], [-2.001, 2.001, 1.549], [-2.001, 6.003, 1.549], [-4.002, 10.005, 3.098], [-8.004, 6.003, 3.098], [-4.002, 2.001, 3.098], [-4.002, 6.003, 3.098], [-8.004, 10.005, 3.098], [0.0, 2.001, 3.098], [0.0, 6.003, 3.098], [-8.004, 4.002, 4.406], [-8.004, 8.004, 4.406], [-4.002, 4.002, 4.406], [-4.002, 8.004, 4.406], [0.0, 0.0, 4.406], [0.0, 4.002, 4.406], [0.0, 8.004, 4.406], [-9.999, 4.003, 5.726], [-9.999, 8.008, 5.709], [-6.004, 4.015, 5.727], [-6.003, 7.994, 5.714], [2.006, 8.008, 5.716], [-2.01, 4.002, 5.719], [-2.004, 7.995, 5.706], [-2.003, 9.997, 7.24], [-6.014, 9.99, 7.258], [2.01, 6.005, 7.256], [-9.967, 6.018, 7.265], [-1.994, 2.001, 7.27], [-2.028, 6.005, 7.265], [-6.003, 6.015, 7.294], [0.03, 2.078, 8.792], [-8.005, 10.023, 8.818], [-0.008, 5.996, 8.79], [-4.021, 1.948, 8.804], [-3.999, 9.951, 8.802], [-7.992, 6.018, 8.868], [-4.003, 6.018, 8.864], [0.001, 0.076, 10.05], [-8.023, 3.934, 10.082], [-3.946, 3.953, 10.071], [0.005, 4.056, 10.153], [-8.005, 8.05, 10.179], [-0.017, 7.944, 10.124], [-3.989, 8.024, 10.211], [-10.019, 4.028, 11.375], [-1.991, 3.946, 11.424], [2.006, 8.094, 11.343], [-5.977, 3.974, 11.361], [-5.99, 8.081, 11.557], [1.973, 4.103, 11.537], [-1.995, 7.805, 11.567], [-9.381, 6.022, 12.83], [-6.579, 5.963, 12.822], [-6.64, 10.146, 12.97], [-1.655, 1.983, 13.043], [2.482, 6.194, 12.931], [-1.53, 9.951, 12.768], [-2.75, 5.733, 13.071], [-4.046, 2.482, 15.06], [-10.669, 5.342, 15.443], [-4.809, 10.393, 15.335], [-0.932, 4.354, 15.555], [-2.716, 7.752, 15.773], [-6.382, 5.24, 15.554], [1.634, 7.022, 15.474], [-8.275, 8.083, 15.589], [-3.732, 5.29, 15.76], [-1.28, 1.529, 15.824], [-7.556, 10.707, 16.027], [-5.578, 7.873, 16.202], [-1.405, 3.813, 18.143], [-11.475, 4.861, 18.149], [-5.559, 10.01, 18.187], [-3.687, 7.236, 18.31], [-4.098, 4.44, 18.359], [-2.28, 1.25, 18.392], [-8.291, 10.293, 18.623], [-6.349, 7.368, 18.752], [1.214, 3.553, 18.925], [-0.923, 6.545, 18.936], [-2.768, 9.764, 18.918], [-8.765, 4.637, 18.808], [-5.62, 9.968, 21.14], [-11.653, 4.931, 21.107], [-1.598, 3.932, 21.102], [-3.643, 6.928, 21.202], [-6.235, 4.199, 21.648], [-8.248, 7.239, 21.75], [1.805, 6.197, 21.718], [-0.198, 9.206, 21.683], [1.048, 3.566, 21.921], [-0.903, 6.56, 21.856], [-2.919, 9.552, 21.866], [-8.971, 4.599, 21.801], [0.097, 2.933, 24.395], [-1.562, 6.171, 24.38], [-3.876, 8.976, 24.358], [-9.548, 4.182, 24.34], [-1.117, 9.03, 24.39], [-6.68, 3.467, 24.364], [-9.148, 7.025, 24.446], [1.264, 5.425, 24.418], [-7.954, 9.556, 24.504], [1.711, 8.306, 24.571], [-3.906, 3.528, 24.396], [-6.299, 6.336, 24.464]]}}], "notes_on_the_results": {"notes": ["the search could add or remove atoms at the chemical potentials given, as if from a reservoir, and the interface energy includes what that gained; had the two crystals been their only source, with pure elements left over or the alloy's proportions shifted, the same cells would give 0.90 J/m², or less if those elements reacted in turn", "along (001) this ordered alloy is a stack of pure planes, and the search tried only three of each face's four endings, so which parent compound's layer meets the contact, and a surplus of up to a plane, may come from that limit or from only a slight preference"]}, "run_times": ["structure search with the learned potential PET-MAD (185 atoms): 1,129 s on 16 vCPUs (AMD EPYC).", "r²SCAN relaxation in our DFT code (185 atoms): 1,174 s on 60 vCPUs (Intel Xeon).", "r²SCAN single point in our DFT code (185 atoms): 912 s on 60 vCPUs (Intel Xeon)."]}